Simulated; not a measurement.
{"formula": "NpAsSe", "space_group": "P2_1/m", "property": "surface energy and work function", "of": {"face": "(0 0 1)", "termination": "Se, with Np at 0.82 Å beneath it as cut"}, "method": {"name": "r²SCAN on a slab", "program": "dft", "known_error": "In our r²SCAN tests on four faces of Fe and Ni, work functions were 0.25 to 1.0 eV too low, and Fe's mean surface energy matched measurement; other magnets' are untested."}, "notes": ["The slab was started in the crystal's magnetic order, and no other was tried at the face.", "Its f electrons can settle in other orbitals than the crystal's, which isn't checked directly. In our tests that moved a metal's surface energy by about 0.1 J/m², and made an oxide's far too high.", "The surface stress is rough: in our test on one face of a metal, it went from 0.8 to 1.9 N/m with the mesh and the thickness.", "The moments are sizes, for each element's outermost atoms, however deep those lie. Each is within a sphere whose radius is about 0.4 of its atom's shortest bond, so a change in that bond at the face changes the value by that alone.", "The cut breaks 12.3 Np–Se (3.09 Å) bonds per nm², for the two new faces together.", "The slab is bare and stoichiometric. A learned potential (PET-OMat) chose its cut and starting positions, from which r²SCAN relaxed it. A reconstruction may have been missed, and no other thickness was tried.", "The values leave out spin–orbit coupling.", "The remaining notes are on the crystal's structure and ground state.", "A partly filled 5f shell has several states in r²SCAN, and a calculation can end in one that is up to 0.1 eV per atom above the lowest, with another gap and another ranking of the magnetic orders. In our tests, r²SCAN's volumes for metals with moments on uranium, plutonium or americium ran from 6% too small to 15% too large. An order of the 5f electrons can distort a crystal far more here than it really does: in our tests it strained a cubic one by 3.5%.", "The ground state's moments on neptunium are the spins alone, without the orbital moments that spin–orbit coupling brings. The real moments on neptunium, and their order, may be quite different, and in many such metals they vanish.", "DFT can miss strong correlation in the 5f bands of neptunium, so the real states at the Fermi level may be quite different.", "r²SCAN can give a metal moments that are too large, or that the real one lacks, and can choose the wrong order."], "caution": "The crystal's structure or ground state is in some doubt; see the notes after the results.", "structure": {"cell": {"a": 4.043, "b": 4.006, "c": 8.764, "beta": 90.87}, "sites": [["Np", "2e", 0.2379, 0.25, 0.2767], ["As", "2e", 0.7039, 0.25, 0.0063], ["Se", "2e", 0.2556, 0.25, 0.6294]], "relaxed_in": "r²SCAN", "starting_structure": "a calculated one from the Materials Project", "slab": {"atoms": 24, "thickness_A": 17.5, "surface_cell": {"a": 4.01, "b": 8.09, "gamma": 90.0}}}, "values": {"surface_energy_J_per_m2": 0.46, "work_function_eV": 5.0, "tensile_surface_stress_averaged_over_directions_N_per_m": 2.7, "outer_atoms_move_out_from_slab_middle_A": {"Se": 0.09}, "moment_within_spheres_of_topmost_atoms_μB": {"Np": 3.71}, "their_moment_within_spheres_in_the_crystal_μB": {"Np": 3.68}}, "ground_state": {"method": "r²SCAN", "program": "dft", "energy_above_hull_meV_per_atom": 0, "magnetic_order": "antiferromagnetic"}, "notes_on_the_results": {"notes": ["The remaining notes are on the crystal's structure and ground state.", "The crystal's relaxation began in space group P4/nmm with 6 atoms in the primitive cell, and didn't keep that symmetry.", "Against the structure on which the magnetic orders were first compared, the lowest one's relaxation strains the crystal by up to 1.7% and shifts atoms by up to 0.19 Å.", "The ground state's bands, in r²SCAN, touch or overlap only slightly, and that functional can close a real gap."]}, "run_times": {"this_property": ["The learned potential PET-OMat, first guess at the structure, which DFT may not use (12 atoms): 11 s on 4 vCPUs (AMD EPYC).", "The learned potential PET-OMat, screening and relaxations of candidate slabs (at most 96 atoms, 13 faces): 3.0 min on 16 vCPUs (AMD EPYC).", "r²SCAN relaxation in a fixed cell (24 atoms, 45 k-points, spin-polarised, cell with vacuum, 8 steps): 24 min on 16 vCPUs (AMD EPYC).", "r²SCAN single point, 2 runs (spin-polarised): 9.3 min (12 atoms, 784 k-points) and 21 min (24 atoms, 98 k-points, cell with vacuum) on 16 vCPUs (AMD EPYC).", "Together these used 15 vCPU-hours."]}}